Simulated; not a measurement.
{"formula": "Y5Te5S2", "space_group": "C2/m", "property": "orbital make-up of the electronic states", "method": {"name": "r²SCAN+rVV10, with Löwdin's projections of the states", "program": "our DFT code", "known_error": "In our tests on 61 crystals, our DFT code and VASP agreed within 0.05 eV on a centre and 1 point on a share nine times in ten, but another choice of orbitals often changes a share by 10 to 60% of itself, and typically moves a centre by 0.1 eV, or by 0.3 for an early metal's d and 0.7 for a metal's p."}, "notes": ["Our DFT code projects the states on free atoms' orbitals, made orthogonal by Löwdin's method, and our own script averages over energy, so counts and shares are approximate.", "A shell's centre is the mean energy of the middle 80% of its filled states, over all its element's atoms, and its marks are the means around their 10% and 90% points. Its count includes its share of the bonds, so a formally empty shell has one too.", "Energies are from the Fermi level, and states are counted down to −17 eV. A shell may have gaps between its marks, so its centre is a mean and needn't be a level. Weight in a distant band can pull a mark far out, and the centre too.", "Densities of states are of both spins, and are converged to about 5%, except beside narrow peaks and in dips. Those at the Fermi level are averaged over about 0.1 eV, so beside a steep edge they take in its tail.", "The rest of the states lies in shells that aren't named, such as most elements' outer s, or in no orbital, as between the atoms. Most metals' empty p shells aren't projected on, so their neighbours' counts and shares take in part of that weight.", "The d shell of Y is wide enough to take in part of the neighbours' states, so its weight in the filled states and at the Fermi level can be too high.", "These states are calculated without spin–orbit coupling, which would split Te 5p."], "values": {"filled_shells": {"Y 4d": {"electrons_per_atom": 1.9, "centre_eV": null, "lower_mark_eV": null, "upper_mark_eV": -1.5}, "Te 5s": {"electrons_per_atom": 1.7, "centre_eV": -12.31, "lower_mark_eV": -12.8, "upper_mark_eV": -11.3}, "Te 5p": {"electrons_per_atom": 4.6, "centre_eV": -3.89, "lower_mark_eV": -5.5, "upper_mark_eV": -2.4}, "S 3p": {"electrons_per_atom": 4.8, "centre_eV": -4.54, "lower_mark_eV": -5.6, "upper_mark_eV": -3.3}}, "states_at_the_fermi_level_per_eV_per_atom": 0.16, "mean_states_per_eV_per_atom_in_ranges_from_the_fermi_level": {"−1.5 to 0 eV": 0.056, "−0.3 to 0 eV": 0.14, "0 to 0.3 eV": 0.31, "0 to 1.5 eV": 0.82}, "shares_at_the_fermi_level_percent": {"Y 4d": 83, "Te 5p": 9, "S 3p": 2, "the rest": 7}, "states_at_the_fermi_level_per_eV_per_atom_of_its_element": {"Y 4d": 0.32, "Te 5s": 0.002, "Te 5p": 0.033, "S 3p": 0.017}}, "structure": {"cell": {"a": 13.942, "b": 4.163, "c": 12.41, "beta": 105.97}, "sites": [["Y", "2a", 0, 0, 0], ["Y", "4i", 0.1058, 0, 0.3999], ["Y", "4i", 0.3245, 0, 0.198], ["Te", "2d", 0, 0.5, 0.5], ["Te", "4i", 0.249, 0, 0.6445], ["Te", "4i", 0.3356, 0, 0.9456], ["S", "4i", 0.0393, 0, 0.7936]], "relaxed_in": "r²SCAN+rVV10", "starting_structure": "a calculated one from the Alexandria database"}, "ground_state": {"method": "r²SCAN+rVV10", "program": "our DFT code", "energy_above_hull_meV_per_atom": 49, "magnetic_order": "none"}, "notes_on_the_results": {"notes": ["Part of Y 4d lies far down, among the s bands, which pull its lower mark down to −10.8 eV, and can pull its centre too, which comes out at −4.47 eV, so neither is given as a value.", "Within 1.5 eV of the Fermi level the density of states, per eV and atom and averaged over about 0.1 eV, is highest (1.36) at the upper end of that range. Unaveraged, it is under 0.002, as in a gap or a very light band, from about −1.43 to −0.98 eV."]}, "run_times": {"this_property": ["Our DFT code, r²SCAN+rVV10 single point with density of states (12 atoms, 243 k-points, 1,734-point k-mesh for the density of states): 3.1 min on 16 vCPUs (Intel Xeon)."]}}